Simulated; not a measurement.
{"formula": "Bi4GeTe7", "space_group": "P-3m1", "property": "lattice thermal conductivity", "of": {"temperature_K": 600}, "method": {"name": "the phonons' Boltzmann equation with three-phonon, four-phonon and isotope scattering, and wave-like tunnelling between branches, on forces from r²SCAN+rVV10", "program": "The DFT code, phono3py 4.13 and FourPhonon 1.3, with our own scripts for the force constants", "known_error": "In our tests near 300 K, some in PBEsol, crystals that were too anharmonic for this method or had imaginary modes came out at 0.3 to 4 times the measured value."}, "notes": ["The crystal is taken as perfectly ordered, and any mixing of its elements on one kind of site, as in a solid solution, would usually lower the conductivity, and greatly if their masses differ widely.", "Wavevectors q are in the reciprocal axes of the conventional cell.", "The vibrations are calculated without spin–orbit coupling, which can shift them with such heavy atoms.", "The remaining notes are on the crystal's structure and ground state.", "Without spin–orbit coupling, the gap in r²SCAN+rVV10 of a compound of Pb, Bi or Po can be far wider than the real one, as it is in PbTe and Bi₂Te₃.", "With spin–orbit coupling a gap in r²SCAN+rVV10 is usually too narrow, so it needn't be nearer the real one than the gap without."], "caution": "Some of these results are doubtful; see the notes after them.", "structure": {"cell": {"a": 4.359, "c": 24.436}, "sites": [["Bi", "2d", "1/3", "2/3", 0.1523], ["Bi", "2d", "1/3", "2/3", 0.4159], ["Ge", "1a", 0, 0, 0], ["Te", "1b", 0, 0, 0.5], ["Te", "2c", 0, 0, 0.2231], ["Te", "2d", "1/3", "2/3", 0.6549], ["Te", "2d", "1/3", "2/3", 0.9329]], "relaxed_in": "r²SCAN+rVV10", "starting_structure": "a calculated one from the Materials Project"}, "values": {"conductivity_W_per_m_K": null}, "ground_state": {"method": "r²SCAN+rVV10", "program": "dft", "energy_above_hull_meV_per_atom": 11, "magnetic_order": "none"}, "notes_on_the_results": {"notes": ["The conductivity isn't settled at 600 K, since in displacements as large as thermal motion's the cubic forces are 31.2% of the harmonic ones, and we trust this perturbation theory only up to 30%. The fitted force constants give no imaginary phonon.", "Its phonons' widths are on average 16.7% of their frequencies, counting none as over 100%, where we trust this perturbation theory only up to 8%. Without four-phonon scattering, whose calculated rates are unsure once they are so high, the mean width would be 9.9%. Much of the heat would pass by tunnelling between modes, which this method overestimates in a crystal of weakly bound layers, chains or molecules. The solution itself came to 0.46 W/(m K), as a mean over directions. That and the figures below may be far off, and count as no values. In our tests, crystals that were too anharmonic mostly came out at 0.4 to 0.9 times their measured conductivities, but CuI at 4 times. The force constants were fitted to the forces in 90 randomly displaced supercells, without the long-range forces of Born charges, which couldn't be calculated.", "By direction, the solution came to 0.56 W/(m K) in the plane of a and b, and 0.25 along c. The lowest isn't settled, since much of it is tunnelling between modes, which this method overestimates across weakly bound layers or chains.", "The heat capacity is 1.23 MJ/(m³ K). In displacements as large as classical thermal motion's, the cubic forces are 31% of the harmonic ones. The strongest bonds set that figure, which says little of a loosely held atom. Over all the modes, most of which carry little heat, the phonons' widths are on average 16.7% of their frequencies, and would be 9.9% without four-phonon scattering. Four-phonon collisions make 24% of the scattering of those that carry the heat.", "Half of the heat is carried by phonons below 26 cm⁻¹, and nine tenths below 111, in a spectrum that reaches 152. Half is carried by free paths of over 3.9 nm, in modes that hold 1.8% of the heat capacity. Half is carried by phonons that are faster than 1.2 km/s, and half by those that live longer than 3.1 ps. These medians follow whichever modes still carry the heat, so more scattering can raise them.", "By frequency, in steps of 20 cm⁻¹ from zero, the shares of the heat are 37, 27, 14, 4, 5, 6 and 7%. By branch, counted from the lowest at each wavevector, the first 6 carry 13, 17, 7, 8, 14 and 6%, and the other 30 together 36%.", "These are the 8 modes with the largest shares of the heat on this mesh of 675 wavevectors, each with its number of equivalent wavevectors, its frequency, speed and lifetime, and their joint share: branch 5 at q = (1/15, 0, 0), ×6, 18 cm⁻¹, 2.8 km/s, 9.1 ps, 5.6%; branch 2 at q = (1/15, 0, 0), ×6, 10 cm⁻¹, 1.8 km/s, 22 ps, 5.3%; branch 2 at q = (1/15, 0, 1/3), ×6, 9 cm⁻¹, 1.1 km/s, 50 ps, 4.0%; branch 5 at q = (0, 1/15, 1/3), ×6, 18 cm⁻¹, 2.2 km/s, 12 ps, 3.7%; branch 5 at q = (1/15, 0, 1/3), ×6, 21 cm⁻¹, 1.8 km/s, 8.8 ps, 1.9%; branch 3 at q = (0, 0, 1/3), ×2, 10 cm⁻¹, 2.1 km/s, 20 ps, 1.8%; branch 1 at q = (1/15, 0, 0), ×6, 10 cm⁻¹, 1.7 km/s, 7.0 ps, 1.5%; branch 4 at q = (1/15, 1/15, 1/3), ×12, 19 cm⁻¹, 1.5 km/s, 6.2 ps, 1.5%. The modes nearest Γ also stand for the longer waves that the mesh misses, so their shares, and those of the lowest frequencies, depend on the mesh. The four-phonon rates are sampled at random, so the lifetime and share of a mode that is scattered mostly that way can be far off.", "It would be 22% higher without four-phonon scattering, the same with one isotope of each element, and the same by relaxation times, which treat every collision as resisting the flow. Tunnelling between modes gives 48% of it, or 0.22 W/(m K), which is left out of the shares of the heat above. Tunnelling isn't calculated again for any figure in grains, with one isotope or without four-phonon scattering. Our own correction for the longest sound waves, which phono3py's mesh samples poorly, gives 6% of the conductivity. In grains of 100 nm, whose walls scatter every phonon, it is 0.44 W/(m K), or 96% as much.", "At 600 K its phonons are strongly damped. Heat then also shifts their frequencies, which is left out, and can change the value by a third or more.", "In its harmonic spectrum, by frozen waves, a mode at Γ or on the zone's boundary is too soft, beside the calculation's noise, to be sure of its frequency or that it's real."]}, "run_times": {"this_property": ["Drawing of randomly displaced supercells: 1 s on 4 vCPUs (Intel Xeon).", "r²SCAN+rVV10 single point, 94 runs: from 28 s (36 atoms, 8 k-points) to 3.6 min (60 atoms, 6 k-points) on 16 vCPUs, summing to 1.7 h.", "r²SCAN DFPT permittivity and Born charges with their ground state (12 atoms, 144 k-points, 432-point k-mesh for the field's response in a reduced basis): 11 min on 16 vCPUs (Intel Xeon).", "r²SCAN DFPT permittivity and Born charges with their ground state (12 atoms, 441 k-points, 1,056-point k-mesh for the field's response in a reduced basis): 15 min on 32 vCPUs (AMD EPYC).", "phono3py and FourPhonon, phonon Boltzmann transport with three-phonon scattering and randomly sampled four-phonon processes, after a fit of force constants to given forces (12 atoms, 675 three-phonon q-points): 5.1 min on 16 vCPUs (AMD EPYC).", "Together these used 39 vCPU-hours."]}}